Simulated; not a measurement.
{"formula": "K2Li2CdF6", "space_group": "C2/m", "property": "spin–orbit splittings at the band edges", "method": {"name": "r²SCAN with spin–orbit coupling", "program": "dft", "known_error": "In our tests on 11 semiconductors with no atom heavier than tellurium, r²SCAN's split-off energies were typically 5% under the measured ones (in Carrier and Wei, arXiv:cond-mat/0403409), while its gaps are usually too narrow, and its spin splittings have had only one test against measurement (Sakano et al., arXiv:1205.3005)."}, "notes": ["The bands, and so the gap, were made self-consistent with spin–orbit coupling, with no atom moved.", "The crystal has an inversion, which with time reversal keeps every level twofold, so no band's spins are split.", "Coordinates of k are in the reciprocal axes of the conventional cell.", "The remaining notes are on the crystal's structure and ground state.", "The gap of a halide in r²SCAN is typically 25 to 35% too narrow, by our tests."], "structure": {"cell": {"a": 10.064, "b": 5.892, "c": 6.26, "beta": 116.64}, "sites": [["K", "4i", 0.2101, 0, 0.6674], ["Li", "4i", 0.4356, 0, 0.2488], ["Cd", "2a", 0, 0, 0], ["F", "4i", 0.2418, 0, 0.1156], ["F", "8j", 0.0443, 0.2536, 0.2906]], "relaxed_in": "r²SCAN", "starting_structure": "a calculated one from the Alexandria database"}, "values": {"r²SCAN_gap_without_the_coupling_eV": 5.63, "r²SCAN_gap_with_the_coupling_eV": 5.63, "valence_top_at": "zone-boundary point k = (1, 0, 0)", "conduction_bottom_at": "Γ", "valence_spin_splitting_meV": 0, "valence_spin_splitting_coefficient_α_eV_Å": 0, "conduction_spin_splitting_meV": 0, "conduction_spin_splitting_coefficient_α_eV_Å": 0}, "ground_state": {"method": "r²SCAN", "program": "dft", "energy_above_hull_meV_per_atom": 69, "magnetic_order": "none"}, "notes_on_the_results": {"notes": ["Without the coupling, neither edge is a threefold level that lies clear of the other bands, so no split-off energy is given."]}, "run_times": {"this_property": ["r²SCAN+SOC single point with band energies (11 atoms, 60 k-points, with a search for the band edges over many further k-points): 13 s on 16 vCPUs (Intel Xeon)."]}}